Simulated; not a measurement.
{"formula": "TiIn", "space_group": "Pnma", "property": "relaxed structure and formation energy", "method": {"name": "r²SCAN", "program": "dft", "known_error": "On alloys and other crystals with few anions or none in our tests, it missed measured formation enthalpies by 0.05 eV per atom and volumes by 1.5% on average. Its competing phases and elements may have used any of our builds. Put on one zero, their energies agreed within 0.13 meV per atom in nine of ten, but about one magnetic run in fifty ended in another state."}, "notes": ["A learned potential took the relaxation's first steps, and DFT finished it. No distortion of lower symmetry was looked for, except any that an order of spins or orbitals brings, so the crystal may be unstable against one.", "The hull is built from a list of measured and predicted phases of these elements, in the same method. Most of those were relaxed by a learned potential and then loosely by DFT, which in a few left the potential's cell as it was.", "In our tests the cohesive energies of 22 transition metals missed by 0.4 eV per atom on average, and a compound carries its elements' errors in proportion.", "The states at the Fermi level are averaged over about 0.1 eV.", "The formation energy is relative to ω-Ti (lower in r²SCAN than its usual form) and tetragonal In.", "r²SCAN can give a metal moments that are too large, or that the real one lacks, and can choose the wrong order."], "values": {"formation_energy_eV_per_atom": -0.204, "energy_above_hull_meV_per_atom": 58, "cohesive_energy_eV_per_atom": 3.75, "band_gap_eV": 0.0, "states_at_fermi_level_per_eV_per_atom": 0.5, "unenhanced_sommerfeld_coefficient_mJ_per_K2_per_mol_of_atoms": 1.18, "density_g_per_cm3": 6.91, "volume_Å3_per_atom": 19.55, "magnetic_order": "antiferromagnetic", "kind_of_order_is_decided_in_this_method": true, "net_moment_μB_per_formula_unit": 0.0, "dimensions_of_bonding": 3, "is_polar": false, "nearest_neighbours_Å": {"Ti–In": 2.88}, "neighbours": {"Ti": "8 In at 2.88 to 3.23 Å and 4 Ti (2 at 2.93 and 2 at 3.24 Å) [anticuboctahedron]", "In": "8 Ti at 2.88 to 3.23 Å and 4 In (2 at 3.01 and 2 at 3.21 Å) [anticuboctahedron]"}, "lowest_mixture_of_other_formulas": [{"formula": "Ti2In", "space_group": "I4/mmm", "share_of_atoms": 0.562, "formation_energy_eV_per_atom": -0.227, "structure_is_from": "OQMD"}, {"formula": "Ti2In5", "space_group": "P4/mbm", "share_of_atoms": 0.438, "formation_energy_eV_per_atom": -0.251, "structure_is_from": "the Materials Project"}], "energy_above_that_mixture_meV_per_atom": 33}, "structure": {"cell": {"a": 5.682, "b": 4.717, "c": 5.834}, "sites": [["Ti", "4c", 0.0947, 0.25, 0.1164], ["In", "4c", 0.1073, 0.25, 0.6221]], "relaxed_in": "r²SCAN", "before_relaxation": {"source": "a calculated one from the Open Quantum Materials Database", "space_group": "Pnma", "cell": {"a": 5.502, "b": 4.857, "c": 5.762}, "sites": [["Ti", "4c", 0.1111, 0.25, 0.1239], ["In", "4c", 0.1079, 0.25, 0.6277]]}}, "notes_on_the_results": {"notes": ["The crystal lies 58 meV per atom above another structure of this formula, one from the Materials Project in space group P4/mmm. That structure has a formation energy of −0.263 eV per atom and 19.4 Å³ per atom, and is listed with 2 atoms in its primitive cell. On its own mesh of k-points, that structure's gap is zero in r²SCAN."]}, "run_times": {"relaxation_and_ground_state": ["The learned potential PET-MAD, first guess at the structure, which DFT may not use (8 atoms): 12 s on 4 vCPUs (AMD EPYC).", "r²SCAN single point, 11 runs (8 atoms): from 9 s (200 k-points, light settings) to 31 s (200 k-points, spin-polarised, light settings) on 4 vCPUs, summing to 3.2 min.", "r²SCAN single point, 11 runs (spin-polarised): from 10 s (16 atoms, 108 k-points, light settings) to 30 s (8 atoms, 588 k-points) on 16 vCPUs, summing to 2.9 min.", "r²SCAN relaxation, 3 runs (8 atoms, 240 k-points, spin-polarised): from 20 s (5 steps) to 31 s (6 steps) on 16 vCPUs (Intel Xeon), summing to 75 s.", "r²SCAN single point with band energies (8 atoms, 588 k-points, bands at 364 k-points, spin-polarised): 42 s on 16 vCPUs (Intel Xeon).", "Together these used 91 vCPU-minutes."]}}